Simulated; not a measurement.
{"formula": "Ni4Rh5", "space_group": "I4/mmm", "property": "Bader charges", "method": {"name": "r²SCAN, with Bader's analysis of the density", "program": "our DFT code", "known_error": "In our tests on over 100 crystals, our DFT code's and VASP's mean charges of an element differed by 0.01 e in the median, and by about 0.3 e at most, in perchlorates, where our DFT code's match a calculation with all the electrons."}, "notes": ["A Bader charge is not an oxidation state: in a salt it's usually smaller, and in an alloy it also counts how the atoms share the space.", "Our own script averages the atoms' charges, and gives any maximum of the density on a bond between two like atoms of a non-metal or metalloid to those atoms.", "Electrons between the atoms, as in an electride, count as an atom's unless the density has a maximum there.", "The remaining notes are on the crystal's structure and ground state.", "r²SCAN can give a metal moments that are too large, or that the real one lacks, and can choose the wrong order."], "caution": "The crystal's structure or ground state is in some doubt; see the notes after the results.", "values": {"mean_charges_e": {"Ni": 0.18, "Rh": -0.15}, "mean_basin_volumes_Å3": {"Ni": 10.6, "Rh": 14.2}}, "structure": {"cell": {"a": 7.855, "c": 3.674}, "sites": [["Ni", "8h", 0.3329, 0.3329, 0], ["Rh", "2a", 0, 0, 0], ["Rh", "8i", 0.3297, 0, 0]], "relaxed_in": "r²SCAN", "starting_structure": "a calculated one from the Alexandria database"}, "ground_state": {"method": "r²SCAN", "program": "our DFT code", "energy_above_hull_meV_per_atom": 35, "magnetic_order": "ferromagnetic"}, "notes_on_the_results": {"notes": ["The remaining notes are on the crystal's structure and ground state.", "The ground state leaves out spin–orbit coupling, which is strong on Rh, and can change or remove the moments, and with them the order and any gap."]}, "run_times": {"this_property": ["Our DFT code, r²SCAN single point with Bader charges (9 atoms, 1,029 k-points, spin-polarised): 64 s on 16 vCPUs (Intel Xeon)."]}}